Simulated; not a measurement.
{"property": "hyperfine couplings of a paramagnetic defect, as ESR and ENDOR would see them", "host": "monoclinic HfO₂", "formula": "HfO2", "defect": "Mg on a site of Hf next to an interstitial Li", "symbol": "Mg_Hf–Li_i", "charge": 0, "spin_S": "1/2", "method": "Every coupling is calculated by DFT, and not measured, in the plane-wave PAW program VASP 6.6.1 (a patched build), with the tensors as in Szász, Hornos, Marsman and Gali (Phys. Rev. B 88, 075202). Each is under its method's name: the screened hybrid HSE06; DD-PBE0, an unscreened hybrid with a share of 1/ε∞ = 0.22 of exact exchange (with ε∞ from r²SCAN in our DFT code); the meta-GGA r²SCAN; or the GGA PBEsol. With less exact exchange a trapped carrier tends to spread further. The cell has 144 sites, on r²SCAN's lattice from our DFT code, with the Γ point alone, a cutoff of 435 eV and the PAW files Hf_sv, Li_sv_GW, Mg_pv and O. The starting structure and the spin came from an earlier search over sites, shapes and spins, in r²SCAN and HSE06 in our DFT code. HSE06 relaxed it at that spin, aiming at forces under 0.05 eV/Å. Each method was then made self-consistent at that one structure and spin, from HSE06's orbitals. The contact term includes VASP's perturbative term for the core's polarisation at O, which VASP finds with a GGA's potential in every method. It leaves out the frozen core's polarisation at Hf and Mg. No quadrupole coupling is given for Hf, as the field gradient there depends too much on the PAW file or on spin–orbit coupling. The calculation is scalar-relativistic, with no spin–orbit coupling, and so has no g shift and no orbital term. It has no vibrations either. Nuclear spins, moments and abundances are from EasySpin's table, after Stone (IAEA INDC(NDS)-0658 and 0650).", "lab_check": "For nuclei other than transition-metal guests' own, the method passed its check against 73 measured couplings of 45 centres: HSE06's median error in a coupling's size was 7%, with 65 within 30%. DD-PBE0's was 7%, r²SCAN's 10% and PBEsol's 19%. HSE06's median error in 16 measured quadrupole couplings' sizes was 8%, and 58 of 71 centres had the point group of their source's model. Signs weren't checked, and many of the measured values were read from abstracts or from others' tables. Another 8 measured centres have no finished calculation.", "known_error": "In tests in HSE06 on a few centres, the largest coupling of the atom with the most spin changed by up to 7% in a cell twice as large (5 centres, in SiC, AlN, Si₃N₄ and HfO₂), by up to 3% with a higher cutoff and finer grids (9 centres), and by under 1% when relaxed further (10). In the first two of those tests, weaker couplings changed by up to 11% and 6%. All of those were at the Γ point. For five more centres in smaller cells of InGaZnO₄, In₂O₃ and ZnO, three of them at a mean-value point, the higher cutoff and finer grids changed none by over 4%. In narrower gaps the spin reaches further, and the errors are larger: for Se⁺ in Si, in PBEsol, 512 sites on a mesh changed the nearest Si's coupling by about 20%, and a weaker one by over a factor of two. Each PAW file was tested on a few small radicals or free ions, against all-electron X2C in PySCF in the same functional, with the coupling's operator by our own code. Each isotope below has VASP's error in a for the worst test with s-like spin, and for the worst with pure p or d spin, whose a comes from polarisation alone, where there was such a test. Those errors are percentages of the all-electron HSE06 value, and a positive one lies on the side away from zero. With p or d spin, much of r²SCAN's and PBEsol's difference from HSE06 in a is this error in the core's treatment, so b and the atoms' spins compare the functionals more fairly. The field gradients weren't tested in that way. Quadrupole couplings of B, Zn, Ga, Ge and In may be somewhat off. Searching 61 defects again, with three times the random moves, found a lower state at 7 of their 183 stable charges (4%).", "definitions": "Couplings are for H = S·A·I, with the state's whole spin S, and include the sign of the isotope's magnetic moment. The isotropic part a is the contact term. The axial part b is half of the dipolar principal value of largest size, so an axial tensor has a + 2b along its axis and a − b across it. At g = 2, 28.0 MHz splits a line by 1 mT. Vzz is the electric field gradient's principal value of largest size, and η is |Vxx − Vyy|/|Vzz|. In the methods other than HSE06, b and Vzz are from the principal values whose axes lie nearest to HSE06's. An atom's spin is the net spin, in electrons, of all the space that is nearer to it than to any other atom, so a vacancy's is shared among its neighbours. The parts by angular momentum are those within its PAW sphere, which misses much of a diffuse orbital and can take in some of a neighbour's. Places are in Å from the defect's middle. They and the axes are in the Cartesian frame of the primitive cell below. A small v is a vacancy.", "notes": ["In the search this charge was never the lowest, at any Fermi level in the gap, so it would be seen only out of equilibrium, as after light or irradiation.", "The quadrupole coupling of Li may be somewhat too large. "], "structure_in_HSE06": {"in_words": "One Mg lies 0.38 Å from a 7-fold site of Hf, with 6 O at 2.01 to 2.27 Å and 1 Li at 2.35 Å. One Li lies between the sites, with 5 O at 1.85 to 2.18 Å, 1 Mg at 2.35 Å and 2 Hf at 2.74 to 2.78 Å. Those two atoms are 2.35 Å apart.", "atoms_as_element_x_y_z_spin": ["Mg 0.60 0.22 -0.99 0.00", "Li -0.60 -0.22 0.99 0.00", "O -1.64 -1.58 1.69 0.00", "O 1.12 -1.10 0.79 0.00", "O -1.07 0.91 2.53 0.06", "O -1.25 -0.70 -0.85 0.04", "O -0.27 1.03 -2.61 0.02", "O 1.65 -1.27 -1.89 0.00", "O 2.12 1.46 -1.67 0.00", "O -0.68 1.76 0.07 0.83", "O 1.68 1.48 1.10 0.01", "Hf -2.92 -0.10 2.44 0.00", "Hf 0.10 -2.72 1.98 0.00", "O 0.71 -1.22 3.38 0.00", "Hf -2.39 -2.25 -0.21 0.00"]}, "spin_on_all_atoms_by_element": {"HSE06": {"Hf": -0.03, "Li": 0.0, "Mg": 0.0, "O": 1.03}, "DD-PBE0": {"Hf": -0.03, "Li": 0.0, "Mg": 0.0, "O": 1.03}, "r²SCAN": {"Hf": -0.03, "Li": 0.0, "Mg": 0.0, "O": 1.04}, "PBEsol": {"Hf": -0.03, "Li": 0.0, "Mg": 0.0, "O": 1.04}}, "isotopes": {"⁷Li": {"I": "3/2", "γ/2π_MHz/T": 16.548, "Q_barn": -0.04, "natural_abundance_percent": 92.41, "tests_on_radicals": {"with s-like spin": {"all_electron_a_in_HSE06_MHz": 385, "VASP's_error_percent": {"HSE06": -5, "r²SCAN": -7, "PBEsol": -4}}}}, "²⁵Mg": {"I": "5/2", "γ/2π_MHz/T": -2.608, "Q_barn": 0.199, "natural_abundance_percent": 10.0, "tests_on_radicals": {"with s-like spin": {"all_electron_a_in_HSE06_MHz": -177, "VASP's_error_percent": {"HSE06": 0, "r²SCAN": -6, "PBEsol": 0}}, "VASP's_error_in_b_in_HSE06_percent": 1}}, "¹⁷O": {"I": "5/2", "γ/2π_MHz/T": -5.774, "Q_barn": -0.0256, "natural_abundance_percent": 0.038, "tests_on_radicals": {"with s-like spin": {"all_electron_a_in_HSE06_MHz": -275, "VASP's_error_percent": {"HSE06": 3, "r²SCAN": 15, "PBEsol": 6}}, "with pure p spin": {"all_electron_a_in_HSE06_MHz": -58.8, "VASP's_error_percent": {"HSE06": 5, "r²SCAN": 69, "PBEsol": 19}}, "VASP's_error_in_b_in_HSE06_percent": 2}}, "¹⁷⁷Hf": {"I": "7/2", "γ/2π_MHz/T": 1.728, "Q_barn": 3.37, "natural_abundance_percent": 18.6, "tests_on_radicals": {"with pure d spin": "none", "with s-like spin": {"all_electron_a_in_HSE06_MHz": 511, "VASP's_error_percent": {"HSE06": 10, "r²SCAN": 10, "PBEsol": 12}}, "VASP's_error_in_b_in_HSE06_percent": -7}}}, "about_the_shells": "No symmetry was imposed on the runs. The approximate point group has those of the crystal's operations that keep the nearby atoms within 0.07 Å (0.2 Å in a flexible network, if its bonds match), and the main spins and their couplings within 15%, in HSE06 or on a mesh if one was run. Spins and tensors are averaged over it, since the supercell and its k-point often have less symmetry than the defect. Where they split like nuclei by more than that, the group found is too low. A shell is the nuclei of one element that lie about as far from the defect's middle and whose principal values match within about 5% of the largest, by symmetry or by chance. Its values are their mean, and its place, neighbours and axis are those of one of them. Only the defect's own atoms, those with the most spin and the most strongly coupled are given, and none that lies nearly as close to the defect's image in the next cell. The values are for one frozen structure, whose spin can be gathered on fewer atoms than ESR finds. A real centre that hops or tunnels between like distortions shows their average, and one on another of the host's sites may differ.", "approximate_point_group": "C1", "shells": [{"nucleus": "⁷Li", "count": 1, "role": "the defect's own", "place_Å": "-0.60 -0.22 0.99", "from_the_nearest_atom_with_the_most_spin_Å": 2.18, "neighbours": "5 O at 1.85 to 2.18 Å, 1 Mg at 2.35 Å and 2 Hf at 2.74 to 2.78 Å", "spin_on_each_atom": {"HSE06": 0.002, "DD-PBE0": 0.001, "r²SCAN": 0.0, "PBEsol": 0.001}, "spin_in_its_sphere_in_HSE06": {"p": -0.001}, "isotropic_a_MHz": {"HSE06": -3.37, "DD-PBE0": -3.48, "PBEsol": -2.53}, "axial_b_MHz": {"HSE06": 2.59, "DD-PBE0": 2.51, "r²SCAN": 2.12, "PBEsol": 1.53}, "principal_values_in_HSE06_MHz": [-6.35, -5.56, 1.81], "axis_of_b_in_HSE06": "-0.11 0.91 -0.39", "quadrupole_coupling_eQVzz/h_MHz": {"HSE06": 0.13, "DD-PBE0": 0.12, "r²SCAN": 0.12, "PBEsol": 0.11}}, {"nucleus": "²⁵Mg", "count": 1, "role": "the defect's own", "place_Å": "0.60 0.22 -0.99", "from_the_nearest_atom_with_the_most_spin_Å": 2.26, "neighbours": "6 O at 2.01 to 2.27 Å and 1 Li at 2.35 Å", "spin_on_each_atom": {"HSE06": -0.004, "DD-PBE0": -0.004, "r²SCAN": -0.004, "PBEsol": -0.003}, "spin_in_its_sphere_in_HSE06": {"s": -0.001, "p": -0.001}, "isotropic_a_MHz": {"HSE06": 1.59, "DD-PBE0": 1.59, "r²SCAN": 1.6, "PBEsol": 1.61}, "axial_b_MHz": {"HSE06": -0.23, "DD-PBE0": -0.22, "r²SCAN": -0.16, "PBEsol": -0.12}, "principal_values_in_HSE06_MHz": [1.83, 1.8, 1.14], "axis_of_b_in_HSE06": "-0.58 0.69 0.42", "quadrupole_coupling_eQVzz/h_MHz": {"HSE06": 6.98, "DD-PBE0": 6.89, "r²SCAN": 6.62, "PBEsol": 5.91}, "η_in_HSE06": 0.34}, {"nucleus": "¹⁷O", "count": 1, "role": "the one with the most spin in HSE06", "place_Å": "-0.68 1.76 0.07", "neighbours": "1 Li at 2.18 Å, 2 Hf at 2.18 to 2.25 Å and 1 Mg at 2.26 Å", "spin_on_each_atom": {"HSE06": 0.83, "DD-PBE0": 0.812, "r²SCAN": 0.711, "PBEsol": 0.533}, "spin_in_its_sphere_in_HSE06": {"s": 0.011, "p": 0.66}, "isotropic_a_MHz": {"HSE06": -43.2, "DD-PBE0": -40.9, "r²SCAN": -83.4, "PBEsol": -19.3}, "core's_part_of_a_in_HSE06_MHz": 105, "axial_b_MHz": {"HSE06": -123, "DD-PBE0": -121, "r²SCAN": -107, "PBEsol": -78.2}, "principal_values_in_HSE06_MHz": [-290, 80.3, 80.0], "axis_of_b_in_HSE06": "0.57 0.64 -0.52", "quadrupole_coupling_eQVzz/h_MHz": {"HSE06": -14.7, "DD-PBE0": -14.4, "r²SCAN": -12.5, "PBEsol": -8.55}, "η_in_HSE06": 0.11}, {"nucleus": "¹⁷O", "count": 1, "place_Å": "-1.07 0.91 2.53", "from_the_nearest_atom_with_the_most_spin_Å": 2.63, "neighbours": "1 Li at 1.97 Å and 3 Hf at 2.08 to 2.25 Å", "spin_on_each_atom": {"HSE06": 0.056, "DD-PBE0": 0.058, "r²SCAN": 0.066, "PBEsol": 0.066}, "spin_in_its_sphere_in_HSE06": {"s": 0.002, "p": 0.05}, "isotropic_a_MHz": {"HSE06": -12.5, "DD-PBE0": -11.9, "r²SCAN": -14.4, "PBEsol": -7.42}, "core's_part_of_a_in_HSE06_MHz": 8.09, "axial_b_MHz": {"HSE06": -9.8, "DD-PBE0": -10.2, "r²SCAN": -11.2, "PBEsol": -10.6}, "principal_values_in_HSE06_MHz": [-32.1, -2.77, -2.55], "axis_of_b_in_HSE06": "-0.13 -0.10 0.99", "quadrupole_coupling_eQVzz/h_MHz": {"HSE06": 1.88, "DD-PBE0": 1.87, "r²SCAN": 1.79, "PBEsol": 1.66}, "η_in_HSE06": 0.93}, {"nucleus": "¹⁷O", "count": 1, "place_Å": "-1.25 -0.70 -0.85", "from_the_nearest_atom_with_the_most_spin_Å": 2.68, "neighbours": "1 Li at 2.01 Å, 2 Hf at 2.03 to 2.13 Å and 1 Mg at 2.07 Å", "spin_on_each_atom": {"HSE06": 0.036, "DD-PBE0": 0.04, "r²SCAN": 0.058, "PBEsol": 0.074}, "spin_in_its_sphere_in_HSE06": {"s": 0.001, "p": 0.032}, "isotropic_a_MHz": {"HSE06": -7.72, "DD-PBE0": -7.63, "r²SCAN": -11.2, "PBEsol": -6.56}, "core's_part_of_a_in_HSE06_MHz": 5.11, "axial_b_MHz": {"HSE06": -6.34, "DD-PBE0": -6.93, "r²SCAN": -9.71, "PBEsol": -11.4}, "principal_values_in_HSE06_MHz": [-20.4, -1.41, -1.35], "axis_of_b_in_HSE06": "-0.01 0.85 0.52", "quadrupole_coupling_eQVzz/h_MHz": {"HSE06": -0.9, "DD-PBE0": -0.93, "r²SCAN": -1.14, "PBEsol": -1.29}, "η_in_HSE06": 0.94}, {"nucleus": "¹⁷O", "count": 1, "place_Å": "-1.19 4.35 -0.94", "from_the_nearest_atom_with_the_most_spin_Å": 2.83, "neighbours": "3 Hf at 2.03 to 2.15 Å", "spin_on_each_atom": {"HSE06": 0.035, "DD-PBE0": 0.038, "r²SCAN": 0.05, "PBEsol": 0.059}, "spin_in_its_sphere_in_HSE06": {"s": 0.001, "p": 0.032}, "isotropic_a_MHz": {"HSE06": -6.0, "DD-PBE0": -5.74, "r²SCAN": -8.45, "PBEsol": -3.83}, "core's_part_of_a_in_HSE06_MHz": 5.34, "axial_b_MHz": {"HSE06": -6.46, "DD-PBE0": -6.85, "r²SCAN": -8.57, "PBEsol": -9.36}, "principal_values_in_HSE06_MHz": [-18.9, 0.63, 0.29], "axis_of_b_in_HSE06": "-0.43 0.90 0.00", "quadrupole_coupling_eQVzz/h_MHz": {"HSE06": -1.02, "DD-PBE0": -1.02, "r²SCAN": -1.07, "PBEsol": -1.01}, "η_in_HSE06": 0.49}, {"nucleus": "¹⁷⁷Hf", "count": 1, "place_Å": "-2.47 2.96 -0.21", "from_the_nearest_atom_with_the_most_spin_Å": 2.18, "neighbours": "7 O at 2.03 to 2.23 Å", "spin_on_each_atom": {"HSE06": -0.011, "DD-PBE0": -0.011, "r²SCAN": -0.013, "PBEsol": -0.01}, "spin_in_its_sphere_in_HSE06": {"p": -0.001, "d": -0.012}, "isotropic_a_MHz": {"HSE06": -17.2, "DD-PBE0": -16.8, "r²SCAN": -16.6, "PBEsol": -12.7}, "axial_b_MHz": {"HSE06": -0.75, "DD-PBE0": -0.72, "r²SCAN": -0.64, "PBEsol": -0.4}, "principal_values_in_HSE06_MHz": [-18.7, -16.8, -16.0], "axis_of_b_in_HSE06": "0.85 -0.50 -0.17"}, {"nucleus": "¹⁷⁷Hf", "count": 1, "place_Å": "0.13 2.54 2.01", "from_the_nearest_atom_with_the_most_spin_Å": 2.25, "neighbours": "7 O at 2.08 to 2.25 Å", "spin_on_each_atom": {"HSE06": -0.011, "DD-PBE0": -0.011, "r²SCAN": -0.011, "PBEsol": -0.008}, "spin_in_its_sphere_in_HSE06": {"p": -0.001, "d": -0.011}, "isotropic_a_MHz": {"HSE06": -14.3, "DD-PBE0": -14.0, "r²SCAN": -13.8, "PBEsol": -10.7}, "axial_b_MHz": {"HSE06": -0.69, "DD-PBE0": -0.67, "r²SCAN": -0.64, "PBEsol": -0.4}, "principal_values_in_HSE06_MHz": [-15.7, -14.1, -13.2], "axis_of_b_in_HSE06": "0.34 0.47 0.82"}], "agreement_between_methods": {"about": "Each is against HSE06. The overlap is 1 − Σ|s − s′|/Σ(|s| + |s′|) over all atoms, and is 1 where their spins are the same. The counts and the mean are over the shells above that have a principal value of 5 MHz or more in HSE06, and the mean is of the changes' sizes, in the principal value whose axis lies nearest to that of HSE06's largest. DD-PBE0 has nearly HSE06's share of exact exchange in this host, so their agreement is little test.", "DD-PBE0": {"overlap_of_the_atoms'_spins": 0.98, "shells_with_the_same_sign_of_a": "7 of 7", "same_strongest_shell": true, "mean_change_in_the_largest_principal_value_percent": 3}, "r²SCAN": {"overlap_of_the_atoms'_spins": 0.88, "shells_with_the_same_sign_of_a": "6 of 6", "same_strongest_shell": true, "mean_change_in_the_largest_principal_value_percent": 19}, "PBEsol": {"overlap_of_the_atoms'_spins": 0.71, "shells_with_the_same_sign_of_a": "7 of 7", "same_strongest_shell": true, "mean_change_in_the_largest_principal_value_percent": 28}}, "host_crystal": {"space_group": "P2_1/c", "primitive_cell_Å": ["5.1136 0.0000 -0.0068", "0.0000 5.1816 0.0000", "-0.8647 0.0000 5.2237"], "supercell_matrix": [[-1, 2, -1], [1, 2, 1], [2, -1, -1]], "nearest_image_Å": 12.4}, "run_times": ["a rough start in PBEsol or PBEsol+U, an HSE06 relaxation, and the couplings in HSE06 and then in the three other methods, in VASP (145 atoms): 8,163 s on 16 vCPUs (AMD EPYC)."]}